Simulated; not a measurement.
{"formula": "CuZnF4", "space_group": "C2/c", "property": "lattice thermal conductivity", "of": {"temperature_K": 600}, "method": {"name": "the phonons' Boltzmann equation with three-phonon, four-phonon and isotope scattering but none by spins, and wave-like tunnelling between branches, on forces from r²SCAN", "program": "The DFT code, phono3py 4.13 and FourPhonon 1.3, with our own scripts for the force constants", "known_error": "In our tests near 300 K, some in PBEsol, crystals that were too anharmonic for this method or had imaginary modes came out at 0.3 to 4 times the measured value."}, "notes": ["The crystal is taken as perfectly ordered, and any mixing of its elements on one kind of site, as in a solid solution, would usually lower the conductivity, and greatly if their masses differ widely.", "The forces are those of the antiferromagnetic state that was calculated, at 0 K. Heat that the spins carry is left out, and so is their scattering of phonons. That scattering would lower the lattice's part, above all where the spins are disordered. In our test at 300 K, MnF₂, MnO and MnTe, and NiO and Fe₂O₃ with a U, came out at 0.7 to 1.4 times their measured conductivities, but Cr₂O₃ at 3.4 times.", "An element's sites are numbered in the order in which the structure lists them.", "Wavevectors q are in the reciprocal axes of the conventional cell.", "The remaining notes are on the crystal's structure and ground state.", "r²SCAN can choose the wrong magnetic order, or give one to a crystal that really has none."], "caution": "Some of these results are doubtful; see the notes after them.", "values": {"conductivity_W_per_m_K": null}, "structure": {"cell": {"a": 10.888, "b": 5.546, "c": 4.901, "beta": 112.82}, "sites": [["Cu", "4c", 0.25, 0.25, 0], ["Zn", "4e", 0, 0.1966, 0.25], ["F", "8f", 0.108, 0.1059, 0.6784], ["F", "8f", 0.1349, 0.3818, 0.1707]], "relaxed_in": "r²SCAN", "starting_structure": "a calculated one from the Alexandria database"}, "ground_state": {"method": "r²SCAN", "program": "dft", "energy_above_hull_meV_per_atom": 34, "magnetic_order": "antiferromagnetic"}, "notes_on_the_results": {"notes": ["The conductivity isn't settled, since at 600 K the calculated widths of its phonons are on average 10.0% of their frequencies, and we trust this perturbation theory only up to 8%. The fitted force constants give no imaginary phonon.", "The solution itself came to 1.63 W/(m K), as a mean over directions. That and the figures below may be far off, and count as no values. In our tests, crystals that were too anharmonic mostly came out at 0.4 to 0.9 times their measured conductivities, but CuI at 4 times. The force constants were fitted to the forces in 58 randomly displaced supercells, with Born charges found by perturbation theory with PBEsol+U, on the crystal as relaxed in that, with a U of 7 eV on Cu.", "By direction, the solution came to 2.11 W/(m K) along a, 1.03 along b and 1.85 along c, and its principal values are 1.03, 1.71 and 2.13. The lowest lies along b.", "The heat capacity is 3.49 MJ/(m³ K). In displacements as large as classical thermal motion's, the cubic forces are 29% of the harmonic ones. The strongest bonds set that figure, which says little of a loosely held atom. Over all the modes, most of which carry little heat, the phonons' widths are on average 10.0% of their frequencies. Four-phonon collisions make 25% of the scattering of those that carry the heat.", "Half of the heat is carried by phonons below 56 cm⁻¹, and nine tenths below 265, in a spectrum that reaches 569. Half is carried by free paths of over 3.1 nm, in modes that hold 1.2% of the heat capacity. Half is carried by phonons that are faster than 2.2 km/s, and half by those that live longer than 1.5 ps. These medians follow whichever modes still carry the heat, so more scattering can raise them. Those figures are of the mean over directions. In the worst one, half of the heat is carried by modes that hold 0.52% of the heat capacity, and the carriers' velocities have a median component that way of 1.4 km/s, and their lifetimes a median of 1.8 ps. In the best, those are 0.87%, 1.7 km/s and 1.2 ps.", "By frequency, in steps of 50 cm⁻¹ from zero, the shares of the heat are 45, 25, 11, 4, 4, 3, 2, 1 and 2%, with 3% above 450. By branch, counted from the lowest at each wavevector, the first 6 carry 19, 26, 21, 3, 2 and 2%, and the other 30 together 27%.", "These are the 8 modes with the largest shares of the heat on this mesh of 810 wavevectors, each with its number of equivalent wavevectors, its frequency, speed and lifetime, and their joint share: branch 3 at q = (1/5, 0, 0), ×2, 39 cm⁻¹, 5.7 km/s, 7.0 ps, 2.9%; branch 3 at q = (1/5, 1/9, 0), ×4, 42 cm⁻¹, 5.1 km/s, 3.9 ps, 2.4%; branch 2 at q = (0, 0, 1/9), ×2, 24 cm⁻¹, 2.9 km/s, 18 ps, 2.3%; branch 3 at q = (1/5, 0, −1/9), ×2, 47 cm⁻¹, 5.5 km/s, 4.7 ps, 2.2%; branch 2 at q = (1/5, 0, 0), ×2, 21 cm⁻¹, 3.0 km/s, 16 ps, 1.9%; branch 3 at q = (0, 0, 1/9), ×2, 42 cm⁻¹, 4.8 km/s, 5.0 ps, 1.8%; branch 3 at q = (1/5, 1/9, −1/9), ×4, 52 cm⁻¹, 4.9 km/s, 2.7 ps, 1.6%; branch 2 at q = (1/5, 0, −1/9), ×2, 24 cm⁻¹, 2.8 km/s, 12 ps, 1.5%. The modes nearest Γ also stand for the longer waves that the mesh misses, so their shares, and those of the lowest frequencies, depend on the mesh. The four-phonon rates are sampled at random, so the lifetime and share of a mode that is scattered mostly that way can be far off.", "It would be 21% higher without four-phonon scattering, the same with one isotope of each element, and the same by relaxation times, which treat every collision as resisting the flow. Tunnelling between modes gives 41% of it, or 0.66 W/(m K), which is left out of the shares of the heat above. Our own correction for the longest sound waves, which phono3py's mesh samples poorly, gives 8% of the conductivity. In grains of 100 nm, whose walls scatter every phonon, it is 1.52 W/(m K), or 93% as much. That includes 0.66 W/(m K) of tunnelling, which was calculated again with the walls' scattering added to the modes' widths. Of the heat in those grains, tunnelling aside, half is carried below 63 cm⁻¹ and nine tenths below 284, and the lowest three branches carry 62%. With tunnelling, the conductivity within such a grain is 1.98 W/(m K) along a, 0.97 along b and 1.72 along c. Tunnelling isn't calculated again for the mean values without four-phonon scattering and with one isotope of each element, but is held at 0.66 W/(m K).", "By the fitted force constants, the lowest optical mode at Γ is 88 cm⁻¹, with 49% of its kinetic energy on Cu, 26% on F (22% on F2) and 25% on Zn; and the lowest mode of the waves that double the cell, at the zone-boundary point q = (1, 0, 0), is 33 cm⁻¹, with 48% of its kinetic energy on Cu and 44% on F (24% on F2 and 20% on F1). Under 40 cm⁻¹ the fit can be off by tens of cm⁻¹, and can hide a weak instability. A mode can be low because its atoms are heavy, so these shares needn't show which atom is held most loosely.", "At 600 K its phonons are strongly damped. Heat then also shifts their frequencies, which is left out, and can change the value by a third or more.", "A separate calculation of its harmonic spectrum, by frozen waves, found no imaginary mode at its own wavevectors.", "The remaining notes are on the crystal's structure and ground state.", "Learned potentials relaxed some other structures of this formula and put them higher, and DFT didn't calculate them, so one may still be lower.", "Without a U, the gap in r²SCAN of a compound with moments on an open d shell can be several times too narrow."]}, "run_times": {"this_property": ["Drawing of randomly displaced supercells: 2 s on 4 vCPUs (AMD EPYC).", "r²SCAN single point, 62 runs (spin-polarised): from 16 s (72 atoms, 2×2×2 k-mesh) to 65 s (120 atoms, 2×2×2 k-mesh) on 16 vCPUs (AMD EPYC), summing to 33 min.", "PBEsol+U single point, 4 runs (24 atoms, spin-polarised): from 11 s (24 k-points, light settings) to 16 s (36 k-points) on 4 vCPUs (AMD EPYC), summing to 53 s.", "PBEsol+U single point (24 atoms, 144 k-points, spin-polarised): 12 s on 16 vCPUs (AMD EPYC).", "PBEsol+U search for the lowest filling of the orbitals, 2 runs (24 atoms, 12 k-points, spin-polarised, light settings): 6 to 19 s each on 4 vCPUs (AMD EPYC).", "PBEsol+U relaxation (24 atoms, 36 k-points, spin-polarised, 5 steps): 10 s on 16 vCPUs (AMD EPYC).", "PBEsol+U single point with band energies, 2 runs (24 atoms, 144 k-points, spin-polarised): 13 s (bands at 15 k-points) and 35 s (bands at 94 k-points) on 16 vCPUs (AMD EPYC).", "PBEsol+U DFPT permittivity and Born charges with their ground state (24 atoms, 36 k-points, further k-points of its own for the field's response, spin-polarised): 29 s on 16 vCPUs (AMD EPYC).", "phono3py and FourPhonon, phonon Boltzmann transport with three-phonon scattering and randomly sampled four-phonon processes, after a fit of force constants to given forces (12 atoms, 810 three-phonon q-points): 5.8 min on 16 vCPUs (Intel Xeon).", "Together these used 11 vCPU-hours."]}}